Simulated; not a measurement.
{"formula": "Sr3Mg2Ag4", "space_group": "C2/m", "property": "electric field gradients and quadrupole couplings", "method": {"name": "r²SCAN", "program": "dft", "known_error": "In our tests on 74 crystals, 83 quadrupole couplings of various elements lay typically 10% from the measured ones, and within 25% four times in five, though small ones can be far off."}, "notes": ["The gradients are for atoms at rest. Vzz is the tensor's principal value of largest size. A coupling is the size of eQVzz/h, for the isotope's tabulated quadrupole moment Q (Stone, IAEA, INDC(NDS)-0833, 2021). A site's number counts its element's sites in the structure's order."], "caution": "Some of these results are doubtful; see the notes after them.", "values": {"sites": {"Sr1": {"Vzz_1e21_V_per_m2": -1.94, "asymmetry": 0.22, "isotope": "87Sr", "quadrupole_coupling_size_MHz": 14.3, "highest_NQR_line_MHz": 2.37}, "Sr2": {"Vzz_1e21_V_per_m2": 2.81, "asymmetry": 0.46, "isotope": "87Sr", "quadrupole_coupling_size_MHz": 20.8, "highest_NQR_line_MHz": 3.4}, "Mg": {"Vzz_1e21_V_per_m2": -0.37, "asymmetry": 0.84, "Vzz_axis": "towards a neighbouring Ag", "isotope": "25Mg", "quadrupole_coupling_size_MHz": 1.78, "highest_NQR_line_MHz": 0.482}, "Ag1": {"Vzz_1e21_V_per_m2": -5.1, "asymmetry": 0.54}, "Ag2": {"Vzz_1e21_V_per_m2": 7.64, "asymmetry": 0.27}}}, "structure": {"cell": {"a": 12.285, "b": 4.697, "c": 9.382, "beta": 112.35}, "sites": [["Sr", "2a", 0, 0, 0], ["Sr", "4i", 0.3724, 0, 0.2991], ["Mg", "4i", 0.3217, 0, 0.6505], ["Ag", "4i", 0.0842, 0, 0.424], ["Ag", "4i", 0.2759, 0, 0.9298]], "relaxed_in": "r²SCAN", "starting_structure": "a calculated one from the Alexandria database"}, "ground_state": {"method": "r²SCAN", "program": "dft", "energy_above_hull_meV_per_atom": 27, "magnetic_order": "none"}, "notes_on_the_results": {"notes": ["At Sr1, Sr2, Ag1 and Ag2, a coarser mesh of k-points may change the gradient by up to a quarter, or by 0.04 × 10²¹ V/m² where it is small.", "Where the asymmetry is near 1, Vzz's sign and axis say little.", "The remaining notes are on the crystal's structure and ground state.", "Another structure of this formula, one from Alexandria in space group C2/m too but with its atoms arranged differently, lies 12 meV per atom below the crystal."]}, "run_times": {"this_property": ["r²SCAN single point with electric field gradients, 2 runs (9 atoms): 34 s (810 k-points) and 63 s (1,728 k-points) on 16 vCPUs (Intel Xeon)."]}}